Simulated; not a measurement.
{"formula": "TaP2NCl12", "space_group": "C2/c", "property": "band gap", "method": {"name": "HSE06, without phonons or spin–orbit coupling, but for the values that name the coupling", "program": "dft", "known_error": "In our tests on crystals of molecules or rare-gas atoms, HSE06's gap was 2 to 4.6 eV narrower than our G₀W₀'s and 3.8 narrower than one measured band gap, though 0.3 above one edge of absorption."}, "notes": ["The change that spin–orbit coupling makes to the gap is from HSE06 made self-consistent with it.", "Coordinates of k are in the reciprocal axes of the conventional cell."], "values": {"band_gap_eV": 4.17, "gap_type": "indirect", "valence_top_at": "zone-boundary point k = (1, 0, 0)", "conduction_bottom_at": "Γ", "least_direct_gap_eV": 4.21, "least_direct_gap_at": "Γ", "band_gap_with_spin_orbit_eV": 4.1, "least_direct_gap_with_spin_orbit_eV": 4.14}, "structure": {"cell": {"a": 13.353, "b": 8.493, "c": 14.904, "beta": 104.41}, "sites": [["Ta", "4a", 0, 0, 0], ["P", "8f", 0.1135, 0.4224, 0.2711], ["N", "4e", 0, 0.3637, 0.25], ["Cl", "8f", 0.0407, 0.2708, 0.5068], ["Cl", "8f", 0.0725, 0.0186, 0.1606], ["Cl", "8f", 0.1323, 0.3642, 0.8258], ["Cl", "8f", 0.1628, 0.061, 0.9728], ["Cl", "8f", 0.1679, 0.4286, 0.1598], ["Cl", "8f", 0.2046, 0.2794, 0.3575]], "relaxed_in": "r²SCAN+rVV10", "starting_structure": "a measured one from the Crystallography Open Database"}, "ground_state": {"method": "r²SCAN+rVV10", "program": "dft", "energy_above_hull_meV_per_atom": 0, "band_gap_eV": 3.29, "band_gap_with_spin_orbit_eV": 3.21, "magnetic_order": "none"}, "run_times": {"this_property": ["HSE06 single point with band energies, 2 runs (32 atoms, 9 k-points): 23 s (bands at 1 k-point) and 45 s (bands at 6 k-points) on 32 vCPUs (Intel Xeon).", "HSE06+SOC single point with band energies (32 atoms, 9 k-points, bands at 1 k-point): 2.8 min on 32 vCPUs (Intel Xeon).", "Together these used 2.1 vCPU-hours."]}}